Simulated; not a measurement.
{"formula": "Ni3Ga", "space_group": "Pm-3m", "property": "magnetic ground state among collinear orders", "method": {"name": "r²SCAN", "program": "dft", "known_error": "On metals of V to Ni other than oxides and halides in our tests, it told rightly whether a magnet has a net moment or is an antiferromagnet in 82 of 96, made strong magnets' net moments 14% too large on average, and gave moments to 13 of 22 that have no magnetic order."}, "notes": ["The moments are spins alone, and a site's is that within a sphere whose radius is about 0.4 of its atom's shortest bond.", "Moments that are too large can reverse the polarisation's sign, as they do in iron.", "In our tests r²SCAN made most magnetic metals' net moments too large, a few by over half. A weak moment can be several times too large, and even a large one may not be real."], "caution": "Some of these results are doubtful; see the notes after them.", "structure": {"cell": {"a": 3.539}, "sites": [["Ni", "3c", 0, 0.5, 0.5], ["Ga", "1a", 0, 0, 0]], "relaxed_in": "r²SCAN", "starting_structure": "a calculated one from the Materials Project"}, "values": {"magnetic_order": "ferromagnetic", "kind_of_order_is_decided_in_this_method": true, "net_moment_μB_per_formula_unit": 0.96, "magnetisation_T": 0.25, "site_moments_μB": {"Ni": 0.38}, "spin_polarisation_at_fermi_level_percent": -59, "list_of_orders": [{"order": "parallel spins", "energy_meV_per_magnetic_atom": 0}, {"order": "spins opposed in 1/4 of the Ni–Ni pairs at 2.50 Å (0.3 μB on Ni)", "energy_meV_per_magnetic_atom": 24}, {"order": "no moments", "energy_meV_per_magnetic_atom": 29}]}, "measured": ["Measurements find no magnetic order (quoted by Crivello and Paul-Boncour, arXiv:1903.11423, 2019).", "Measured on Ni3Ga (Pm-3m): saturation moment per atom 0.122 μB (doped with 1 at.% Fe; printed per Fe atom, magnetization).", "Measured on Ni3Ga (Pm-3m): saturation moment per atom 0.029 μB (doped with 0.1 at.% Fe; printed per Fe atom, magnetization)."], "ground_state": {"method": "r²SCAN", "program": "dft", "energy_above_hull_meV_per_atom": 0}, "notes_on_the_results": {"notes": ["By their coarse meshes of k-points, the list's energies can be several meV off.", "The polarisation is averaged over about 0.1 eV, and is negative since it favours the minority spin.", "This is the lowest state found from eight collinear starts. The list's distances and energies, per Ni, are from rougher runs with fewer k-points, on the structure relaxed from parallel spins. With the two compared states relaxed and with the full k-points, the best other state lies 29 meV per Ni higher. An order that turns over less often, as with two layers up and two down, lies closer to parallel spins, at +24 meV per Ni in the rougher runs, but isn't counted as the best other state."]}}